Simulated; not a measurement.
{"formula": "Ca(OH)2", "space_group": "P2_1/c", "property": "elastic stiffness", "method": {"name": "r²SCAN, from the stresses under strains of about 1% with the atoms relaxed, at 0 K", "program": "dft", "known_error": "In our tests of r²SCAN on semiconductors and insulators without moments, the bulk modulus was typically 6% from the measured one (167 crystals), and the shear modulus 4%, mostly too high (57)."}, "notes": ["The constants are the independent ones, in Voigt's notation, with x along a and y in the plane of a and b.", "The first three moduli are a polycrystal's, as Hill's means of Reuss's and Voigt's bounds, and they give the sound speeds and the Debye temperature. The hydrostatic bulk modulus is a single crystal's, in the limit of zero pressure. The minimum conductivity is Cahill's estimate of what vibrations alone would carry in the same solid fully disordered, at high temperature, and isn't the crystal's.", "An elastically stable crystal can still have unstable vibrations.", "The remaining notes are on the crystal's structure and ground state.", "A real form can lie above another if it is made at high pressure or temperature. DFT can also misrank two forms, as r²SCAN puts rutile above anatase, and hcp Co above bcc.", "The gap in r²SCAN is typically 20 to 30% too narrow, by our tests."], "values": {"bulk_modulus_GPa": 56.4, "shear_modulus_GPa": 35.7, "young_modulus_GPa": 88.5, "poisson_ratio": 0.24, "elastically_stable": true, "elastic_constants_GPa": {"C11": 93.0, "C12": 35.0, "C13": 31.7, "C22": 127, "C23": 31.3, "C33": 114, "C44": 37.4, "C55": 37.9, "C66": 37.8, "C15": 27.9, "C25": -1.6, "C35": 0.1, "C46": -3.2}, "density_g_per_cm3": 2.59, "hydrostatic_bulk_modulus_GPa": 53.8, "bulk_modulus_bounds_GPa": [53.8, 58.9], "shear_modulus_bounds_GPa": [33.1, 38.4], "universal_anisotropy_index": 0.9, "bulk_over_shear_modulus": 1.58, "young_moduli_along_x_y_z_GPa": [57.3, 107, 97.9], "linear_compressibilities_along_x_y_z_per_TPa": [9.67, 3.87, 5.03], "longitudinal_sound_speed_km_per_s": 6.33, "transverse_sound_speed_km_per_s": 3.71, "mean_sound_speed_km_per_s": 4.11, "debye_temperature_K": 579, "minimum_lattice_thermal_conductivity_W_per_m_K": 1.7}, "measured": ["Measured on Ca(HO)2 (P-3m1): Poisson's ratio 0.23 (single crystal, Brillouin scattering).", "Measured on Ca(OH)2 (P-3m1): Poisson's ratio 0.305.", "Measured on Ca(OH)2 (P-3m1): Young's modulus 38 GPa.", "Measured on Ca(HO)2 (P-3m1): Young's modulus 52.2 GPa (single crystal, Brillouin scattering).", "Measured on Ca(HO)2 (P-3m1): Young's modulus 51.4 GPa (single crystal, Brillouin scattering).", "Measured on Ca(HO)2 (P-3m1): bulk modulus 37.8 GPa (powder, static compression).", "Measured on Ca(HO)2 (P-3m1): bulk modulus 32.2 GPa (single crystal, Brillouin scattering).", "Measured on Ca(OH)2 (P-3m1): density 2.24 g/cm³ (293 K).", "Measured on Ca(OH)2 (P-3m1): density 2.23 g/cm³ (298 K).", "Measured on Ca(HO)2 (P-3m1): longitudinal speed of sound 5.2 km/s (single crystal, Brillouin scattering).", "Measured on Ca(HO)2 (P-3m1): shear modulus 21.2 GPa (single crystal, Brillouin scattering).", "Measured on Ca(HO)2 (P-3m1): shear modulus 20.9 GPa (single crystal, Brillouin scattering).", "Measured on Ca(HO)2 (P-3m1): transverse speed of sound 3.05 km/s (single crystal, Brillouin scattering)."], "structure": {"cell": {"a": 5.416, "b": 6.056, "c": 5.969, "beta": 104.41}, "sites": [["Ca", "4e", 0.1873, 0.0701, 0.3122], ["O", "4e", 0.0928, 0.739, 0.5051], ["O", "4e", 0.4267, 0.1224, 0.7213], ["H", "4e", 0.2747, 0.723, 0.5767], ["H", "4e", 0.3677, 0.5002, 0.2976]], "relaxed_in": "r²SCAN", "starting_structure": "a calculated one from the Materials Project"}, "ground_state": {"method": "r²SCAN", "program": "dft", "energy_above_hull_meV_per_atom": 20, "magnetic_order": "none"}, "notes_on_the_results": {"notes": ["The remaining notes are on the crystal's structure and ground state.", "The crystal lies 20 meV per atom above another structure of this formula, a measured one (COD 1001769) in space group P-3m1."]}, "run_times": {"this_property": ["r²SCAN relaxation in a fixed cell for the elastic constants, 9 runs (20 atoms, 120 k-points): from 7 s (5 steps) to 17 s (4 steps) on 16 vCPUs (AMD EPYC), summing to 99 s."]}}